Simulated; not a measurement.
{"material": "amorphous SiO₂/largely crystalline HfO₂ with an oxide layer of 75% Ba and 25% Tb", "family": "dipole layers between amorphous silica and largely crystalline hafnia", "design": {"dopant": "Tb", "codopant": "Ba", "share": 75}, "added_cations_1e14_per_cm2": {"Ba": 5.44, "Tb": 1.81}, "method": "Learned potentials made this structure. NEP89 quenched the two films, and PET-MAD relaxed them, and then, with every mass set to 25 u, melted the middle of the stack at 5000 K, held it at 3200 K for 4.5 ps, cooled it to 1400 K in 9 ps and then to 100 K, and relaxed it. r²SCAN in our DFT code at 500 eV (PAW, Γ point, dipole correction) then relaxed it for up to 12 steps, towards 0.12 eV/Å. Atoms tagged 0 stayed where the potentials put them, and those tagged 2 moved as one body. The undoped stacks' and crystalline oxides' values were calculated beforehand in our DFT code, with the same PAW files. A threshold shift is the vacuum step of a blank, which is the same stack with a layer of HfO₂, less this stack's. The learned potential is poor for open 4f shells, so it melted Y in place of Tb, and only the DFT relaxation tells the two apart. There Tb is trivalent, with its 4f electrons held in the core, so their levels are left out of the gap.", "check_against_measurements": "This method missed its check: for six elements, differences between mean shifts were 0.32 V off, where 0.25 was allowed and predicting no change gives 0.44. That supports a large change's direction, and not its size. The other quantities are unchecked. No measured shift was compared for Ba. No measured shift was compared for Tb.", "limits": "There is no silicon channel, gate metal or fixed charge, and the layer was put at the interface by hand. The potentials have no explicit long-range electrostatics. PET-MAD's energies favour large dipoles more than r²SCAN's do, so it probably exaggerates differences between layers. The slab's free faces can set its gap. The melt's height is fixed by an assumed volume for each oxide, which the added thickness mostly repeats.", "note": "This is one small glass. Its step scatters from glass to glass by 0.6 to 1.2 V, depending on the layer, so only the mean of many is a prediction. A state's shares are as our DFT code divides it among the atoms, and another division would give other shares.", "caution": "Some of these results are doubtful; see the notes after them.", "zero_of_the_shifts": "The blank only adds HfO₂ to HfO₂, which should shift nothing, yet its vacuum step lies 0.26 ± 0.05 V from that of the stack with no layer, for an unknown cause. So the zero of these shifts is unsure by about that much, and those from the blank were mostly more negative than the measured ones.", "threshold_shift_of_all_cells_V": {"mean": -1.059, "standard_error": 0.084, "cells": 127, "mean_from_the_stack_with_no_layer": -0.798}, "r2SCAN": {"vacuum_step_hafnia_less_silica_eV": -1.23, "slab_gap_eV": 3.905, "highest_filled_state_shares": {"O": 0.94, "Si": 0.01, "Hf": 0.02, "Ba": 0.01, "Tb": 0.02}, "lowest_empty_state_shares": {"O": 0.4, "Si": 0.0, "Hf": 0.58, "Ba": 0.02, "Tb": 0.0}, "threshold_shift_V": -0.362, "largest_force_left_eV_per_angstrom": 0.108, "dopants": {"Ba": {"effective_coordination_number": 5.23, "oxygen_bond_angstrom": 2.735, "share_of_its_oxygens_on_Si": 0.32, "share_of_its_oxygens_on_Hf": 0.75}, "Tb": {"effective_coordination_number": 4.67, "oxygen_bond_angstrom": 2.226, "share_of_its_oxygens_on_Si": 0.2, "share_of_its_oxygens_on_Hf": 0.8}}, "Si_O_Si_bridges": 44, "oxygens_on_one_Si": 8, "O_O_bonds": 0}, "structure_from_the_learned_potentials": {"cell_angstrom": [10.5, 10.5, 30.0], "elements": "O O O Si O O Si O O Si Si Si O O Si Si O Si O Si O Si Si Si O O Si O Si O O O Si Si O O Si O O Si O O Si O O O O O O O O O O Si O Si Si O O Si O O O O O O O O Si O O O O O O O Hf Hf Hf Hf Hf Hf O Hf O Hf O O O O Hf O Hf O O O Hf O O Hf O O O O O O Hf Hf O O O O Hf Hf O O O O O O O O O O Hf O O O O O Hf Hf Hf Hf O Hf O Hf O O O O O Hf O Ba O Ba O Ba O O Tb O Tb O Ba Ba Ba O O", "tags": "10010000100000111011110111110010001010000100001011110011000110000111010121122221211111121222112222112211111121212121211121222121221122221212122111111111111111111", "positions_angstrom": [[1.016, 8.24, 14.959], [1.394, 6.51, 7.667], [8.62, 4.161, 5.41], [9.707, 7.743, 11.273], [8.257, 10.079, 8.949], [5.277, 7.773, 5.881], [3.845, 8.242, 6.449], [9.301, 0.424, 6.848], [5.016, 8.484, 10.262], [4.896, 7.31, 9.16], [1.675, 0.043, 9.035], [8.517, 4.153, 8.537], [9.757, 8.275, 7.581], [2.667, 0.768, 7.998], [8.14, 10.419, 10.526], [7.654, 2.808, 10.592], [6.645, 3.246, 11.75], [6.628, 7.547, 6.735], [4.519, 5.976, 9.962], [2.628, 0.301, 12.117], [4.447, 2.277, 10.452], [5.408, 9.38, 11.525], [4.367, 3.67, 6.452], [5.468, 7.038, 13.418], [1.936, 9.725, 13.112], [8.661, 6.606, 11.765], [8.25, 5.768, 13.132], [0.237, 7.915, 12.509], [2.022, 5.938, 6.284], [6.277, 7.185, 8.302], [6.621, 10.349, 11.092], [3.202, 4.806, 6.318], [3.911, 0.792, 6.987], [8.727, 9.536, 7.499], [6.699, 2.376, 9.372], [3.847, 7.892, 8.053], [0.548, 9.089, 13.618], [3.892, 2.138, 6.029], [4.679, 3.568, 8.041], [0.535, 7.675, 8.387], [0.061, 2.708, 6.578], [8.942, 4.33, 13.251], [7.195, 4.681, 6.08], [7.486, 8.92, 6.667], [1.434, 8.998, 8.631], [0.747, 5.16, 5.567], [9.83, 10.075, 13.967], [3.81, 9.864, 6.207], [10.393, 7.284, 9.862], [8.557, 1.463, 10.988], [6.041, 8.46, 12.744], [2.384, 1.696, 12.882], [7.202, 4.192, 7.618], [10.064, 4.243, 6.229], [9.003, 9.224, 11.194], [3.693, 5.693, 11.365], [5.148, 2.332, 8.97], [7.341, 6.294, 6.019], [0.371, 0.977, 8.834], [5.05, 2.916, 11.898], [2.071, 0.182, 10.59], [2.702, 7.331, 5.695], [9.688, 4.899, 7.68], [8.979, 2.593, 8.654], [5.714, 4.137, 5.602], [4.15, 6.756, 12.536], [4.164, 4.274, 12.02], [8.343, 4.278, 10.149], [9.943, 1.676, 7.702], [5.252, 7.326, 14.986], [5.21, 1.019, 7.983], [4.173, 10.24, 12.075], [9.946, 0.822, 24.591], [7.697, 2.037, 19.358], [7.677, 2.451, 16.658], [1.197, 3.215, 22.575], [2.949, 4.632, 23.056], [1.196, 1.97, 24.162], [8.202, 7.214, 24.166], [1.224, 3.294, 20.439], [6.448, 4.633, 23.055], [6.211, 1.303, 17.687], [1.222, 9.713, 18.607], [8.144, 0.499, 20.441], [2.548, 0.597, 16.41], [0.086, 5.981, 19.154], [9.105, 8.181, 16.61], [8.208, 8.464, 22.583], [8.96, 5.244, 18.312], [1.198, 5.743, 22.775], [9.949, 9.878, 23.069], [1.2, 8.464, 22.582], [1.42, 1.231, 17.858], [10.253, 4.721, 20.833], [9.952, 8.511, 24.545], [2.948, 8.512, 24.539], [8.198, 1.967, 24.161], [2.946, 3.265, 24.531], [7.967, 9.972, 18.723], [10.336, 6.82, 15.6], [9.947, 3.263, 24.536], [4.697, 0.494, 22.772], [2.696, 2.156, 19.415], [5.413, 4.906, 20.03], [0.892, 6.523, 17.313], [3.603, 5.751, 17.685], [3.745, 6.079, 19.621], [4.521, 3.005, 19.992], [4.7, 5.747, 22.767], [1.415, 4.484, 18.794], [6.445, 3.264, 24.526], [5.09, 2.865, 18.053], [2.946, 9.881, 23.065], [4.768, 9.817, 20.145], [2.953, 6.07, 24.584], [2.88, 9.805, 20.908], [8.2, 0.49, 22.776], [3.401, 3.715, 15.688], [9.925, 10.067, 20.938], [4.798, 7.761, 19.67], [2.947, 0.824, 24.587], [6.65, 9.698, 20.978], [1.196, 0.492, 22.778], [4.695, 3.22, 22.572], [6.447, 9.881, 23.064], [5.38, 1.304, 20.301], [6.449, 6.07, 24.583], [3.007, 4.413, 20.898], [8.204, 3.215, 22.574], [8.2, 5.743, 22.772], [9.706, 9.375, 17.985], [1.951, 4.611, 16.718], [4.696, 1.97, 24.156], [4.701, 7.216, 24.162], [9.948, 6.068, 24.588], [9.949, 4.63, 23.06], [0.04, 1.985, 19.538], [1.2, 7.215, 24.167], [5.608, 0.733, 15.885], [6.45, 8.512, 24.536], [1.917, 7.04, 20.03], [4.699, 8.469, 22.58], [6.445, 0.824, 24.585], [1.143, 8.836, 20.447], [10.055, 0.637, 17.138], [1.054, 4.102, 12.486], [9.919, 7.878, 19.533], [3.391, 8.63, 16.611], [0.843, 5.132, 15.105], [7.33, 7.115, 20.232], [4.965, 10.151, 18.257], [2.14, 5.697, 11.15], [9.146, 3.058, 18.134], [5.036, 2.118, 13.262], [3.778, 1.718, 14.904], [6.585, 5.847, 13.238], [9.484, 2.07, 14.756], [5.708, 4.744, 16.234], [7.419, 9.29, 14.871], [8.688, 6.695, 14.428], [0.759, 2.932, 16.854]]}, "structure_after_r2SCAN": {"cell_angstrom": [10.5, 10.5, 30.0], "elements": "O O O Si O O Si O O Si Si Si O O Si Si O Si O Si O Si Si Si O O Si O Si O O O Si Si O O Si O O Si O O Si O O O O O O O O O O Si O Si Si O O Si O O O O O O O O Si O O O O O O O Hf Hf Hf Hf Hf Hf O Hf O Hf O O O O Hf O Hf O O O Hf O O Hf O O O O O O Hf Hf O O O O Hf Hf O O O O O O O O O O Hf O O O O O Hf Hf Hf Hf O Hf O Hf O O O O O Hf O Ba O Ba O Ba O O Tb O Tb O Ba Ba Ba O O", "tags": "10010000100000111011110111110010001010000100001011110011000110000111010121122221211111121222112222112211111121212121211121222121221122221212122111111111111111111", "positions_angstrom": [[0.983, 8.131, 14.892], [1.394, 6.51, 7.667], [8.62, 4.161, 5.41], [9.673, 7.713, 11.224], [8.257, 10.079, 8.949], [5.277, 7.773, 5.881], [3.845, 8.242, 6.449], [9.301, 0.424, 6.848], [4.994, 8.508, 10.232], [4.896, 7.31, 9.16], [1.675, 0.043, 9.035], [8.517, 4.153, 8.537], [9.757, 8.275, 7.581], [2.667, 0.768, 7.998], [8.163, 10.416, 10.527], [7.623, 2.825, 10.606], [6.56, 3.287, 11.694], [6.628, 7.547, 6.735], [4.51, 5.973, 9.946], [2.634, 0.2, 12.09], [4.419, 2.241, 10.43], [5.42, 9.347, 11.516], [4.367, 3.67, 6.452], [5.415, 6.918, 13.315], [1.954, 9.553, 13.002], [8.537, 6.633, 11.617], [8.155, 5.663, 12.905], [0.17, 7.76, 12.503], [2.022, 5.938, 6.284], [6.277, 7.185, 8.302], [6.664, 10.295, 11.133], [3.202, 4.806, 6.318], [3.911, 0.792, 6.987], [8.727, 9.536, 7.499], [6.7, 2.35, 9.374], [3.847, 7.892, 8.053], [0.55, 8.983, 13.548], [3.892, 2.138, 6.029], [4.679, 3.568, 8.041], [0.535, 7.675, 8.387], [0.061, 2.708, 6.578], [8.867, 4.23, 12.933], [7.195, 4.681, 6.08], [7.486, 8.92, 6.667], [1.434, 8.998, 8.631], [0.747, 5.16, 5.567], [9.843, 9.988, 13.828], [3.81, 9.864, 6.207], [10.39, 7.259, 9.836], [8.536, 1.476, 11.009], [5.995, 8.356, 12.692], [2.35, 1.574, 12.861], [7.202, 4.192, 7.618], [10.064, 4.243, 6.229], [9.09, 9.246, 11.156], [3.605, 5.672, 11.294], [5.148, 2.332, 8.97], [7.341, 6.294, 6.019], [0.371, 0.977, 8.834], [4.984, 2.923, 11.869], [2.098, 0.151, 10.568], [2.702, 7.331, 5.695], [9.688, 4.899, 7.68], [8.979, 2.593, 8.654], [5.714, 4.137, 5.602], [4.05, 6.712, 12.486], [4.038, 4.238, 11.946], [8.31, 4.284, 10.134], [9.943, 1.676, 7.702], [5.245, 7.118, 14.896], [5.21, 1.019, 7.983], [4.207, 10.228, 12.094], [9.722, 0.466, 24.281], [7.513, 1.858, 19.157], [7.517, 2.244, 16.437], [0.973, 2.86, 22.265], [2.725, 4.277, 22.746], [0.972, 1.614, 23.853], [7.978, 6.859, 23.856], [1.011, 2.953, 20.137], [6.224, 4.278, 22.746], [6.13, 0.988, 17.467], [1.006, 9.45, 18.347], [7.915, 0.27, 20.192], [2.42, 0.309, 16.197], [-0.147, 5.7, 18.92], [8.999, 7.933, 16.408], [7.984, 8.108, 22.274], [8.637, 5.061, 18.164], [0.974, 5.387, 22.466], [9.725, 9.523, 22.759], [0.976, 8.109, 22.273], [1.198, 0.939, 17.544], [10.018, 4.366, 20.555], [9.728, 8.155, 24.236], [2.724, 8.157, 24.229], [7.974, 1.612, 23.851], [2.722, 2.91, 24.221], [7.707, 9.873, 18.377], [10.267, 6.653, 15.333], [9.723, 2.908, 24.226], [4.473, 0.139, 22.462], [2.491, 1.858, 19.097], [5.204, 4.595, 19.73], [0.634, 6.18, 17.072], [3.353, 5.462, 17.474], [3.54, 5.791, 19.382], [4.32, 2.687, 19.66], [4.476, 5.391, 22.458], [1.072, 4.126, 18.49], [6.221, 2.908, 24.217], [4.917, 2.517, 17.751], [2.722, 9.525, 22.755], [4.576, 9.519, 19.873], [2.729, 5.714, 24.274], [2.675, 9.483, 20.616], [7.976, 0.135, 22.467], [3.248, 3.486, 15.518], [9.681, 9.775, 20.622], [4.597, 7.463, 19.386], [2.723, 0.469, 24.277], [6.459, 9.375, 20.671], [0.972, 0.137, 22.468], [4.471, 2.865, 22.263], [6.223, 9.526, 22.755], [5.225, 1.013, 20.028], [6.225, 5.715, 24.274], [2.784, 4.093, 20.587], [7.98, 2.86, 22.265], [7.976, 5.388, 22.462], [9.487, 9.159, 17.783], [1.736, 4.34, 16.451], [4.472, 1.615, 23.847], [4.477, 6.861, 23.853], [9.724, 5.713, 24.279], [9.725, 4.274, 22.751], [-0.17, 1.641, 19.248], [0.976, 6.86, 23.857], [5.559, 0.399, 15.666], [6.226, 8.157, 24.226], [1.689, 6.724, 19.752], [4.475, 8.113, 22.27], [6.221, 0.468, 24.275], [0.934, 8.532, 20.153], [9.862, 0.341, 16.818], [1.009, 3.937, 12.245], [9.698, 7.601, 19.282], [3.337, 8.374, 16.386], [0.771, 4.966, 14.789], [7.122, 6.731, 19.936], [4.8, 9.863, 18.009], [2.066, 5.675, 11.019], [8.962, 2.879, 17.929], [5.018, 2.171, 13.253], [3.711, 1.489, 14.803], [6.494, 5.732, 13.005], [9.353, 1.936, 14.504], [5.562, 4.499, 16.053], [7.403, 9.147, 14.751], [8.584, 6.497, 14.252], [0.549, 2.652, 16.512]]}, "notes_on_the_results": {"known_limit": "Where our DFT code holds a lanthanide's 4f shell in the core, it uses pslibrary's PAW files with an added f projector. That projector was set by agreement with VASP, so a repeat in VASP isn't wholly independent. "}, "run_times": ["melt and quench of 2 cells with the learned potential PET-MAD, 64 runs (161 atoms): 2,252 to 5,806 s each on 4 vCPUs (AMD EPYC, Intel Xeon).", "r²SCAN relaxation in our DFT code, 127 runs (161 atoms): 147 to 1,047 s each on 16 vCPUs (AMD EPYC, Intel Xeon).", "HSE06 single point in our DFT code, 4 runs (161 atoms): 501 to 868 s each on 16 vCPUs (AMD EPYC, Intel Xeon)."]}